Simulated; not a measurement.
{"formula": "PbPaUS6", "space_group": "P-31c", "property": "altermagnetism and spin splitting", "method": {"name": "r²SCAN+rVV10", "program": "dft", "known_error": "Its classing of a given order agreed with a second analysis for all 137 antiferromagnets in our tests, so it is as sure as the calculated order and structure."}, "notes": ["These values belong to the calculated collinear order, which may well not be the real one, and another order would have others.", "The values leave out spin–orbit coupling.", "The remaining notes are on the crystal's structure and ground state.", "Few compounds of Pa have been made, so a missing competing phase is likelier than usual.", "A partly filled 5f shell has several states in r²SCAN, and a calculation can end in one that is up to 0.1 eV per atom above the lowest, with another gap and another ranking of the magnetic orders.", "The moments on uranium are the spins alone, without the orbital moment, which opposes the spin and is usually as large or larger. The real moments on uranium, and their order, may be quite different, or they may vanish.", "r²SCAN puts the filled 5f levels of uranium too high and the empty ones too low, so the real gap may be much wider than r²SCAN's.", "With spin–orbit coupling a gap in r²SCAN+rVV10 is usually too narrow, so it needn't be nearer the real one than the gap without.", "r²SCAN+rVV10 can choose the wrong magnetic order, or give one to a crystal that really has none."], "caution": "The crystal's structure or ground state is in some doubt; see the notes after the results.", "structure": {"cell": {"a": 6.911, "c": 11.924}, "sites": [["Pb", "2b", 0, 0, 0], ["Pa", "2c", "1/3", "2/3", 0.25], ["U", "2d", "2/3", "1/3", 0.25], ["S", "12i", 0.0028, 0.3648, 0.6306]], "relaxed_in": "r²SCAN+rVV10", "starting_structure": "a calculated one from the Alexandria database"}, "values": {"is_altermagnet": false, "largest_spin_moment_within_a_sphere_μB": 1.18}, "ground_state": {"method": "r²SCAN+rVV10", "program": "dft", "energy_above_hull_meV_per_atom": 63, "magnetic_order": "antiferromagnetic", "kind_of_order_is_decided_in_this_method": false}, "notes_on_the_results": {"notes": ["In the calculated order, spins are parallel out to 6.91 Å, and opposed in all of the U–U pairs at 7.17 Å and in all at 9.96 Å. The real crystal's pattern can be another.", "It isn't an altermagnet, since an inversion takes one spin's atoms to the other's, which makes the two spins' bands the same at every k-point. None of the orders that were searched is one.", "The remaining notes are on the crystal's structure and ground state.", "The magnetic order is undecided, since the lowest states are too close to rank with confidence.", "The gap depends on the order: in r²SCAN+rVV10 and on the same k-points, another state, with a net moment of 1.0 μB per formula unit, has a gap that is 0.05 eV narrower."]}}